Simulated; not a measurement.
{"formula": "Ni6ZnAl5", "space_group": "Cmmm", "property": "relaxed structure and formation energy", "method": {"name": "r²SCAN", "program": "dft", "known_error": "On alloys and other crystals with few anions or none in our tests, it missed measured formation enthalpies by 0.05 eV per atom and volumes by 1.5% on average. Its competing phases and elements may have used any of our builds. Put on one zero, their energies agreed within 0.13 meV per atom in nine of ten, but about one magnetic run in fifty ended in another state."}, "notes": ["A learned potential took the relaxation's first steps, and DFT finished it. No distortion of lower symmetry was looked for, except any that an order of spins or orbitals brings, so the crystal may be unstable against one.", "The hull is built from a list of measured and predicted phases of these elements, in the same method. Most of those were relaxed by a learned potential and then loosely by DFT, which in a few left the potential's cell as it was.", "In our tests the cohesive energies of 22 transition metals missed by 0.4 eV per atom on average, and a compound carries its elements' errors in proportion.", "The states at the Fermi level are averaged over about 0.1 eV.", "A label such as Ni1 counts that element's sites, in the structure's order.", "The formation energy is relative to ferromagnetic fcc Ni, hcp Zn and fcc Al.", "Our list of phases has no other structure of this formula, so none was compared."], "values": {"formation_energy_eV_per_atom": -0.605, "energy_above_hull_meV_per_atom": 1, "cohesive_energy_eV_per_atom": 4.55, "band_gap_eV": 0.0, "states_at_fermi_level_per_eV_per_atom": 0.43, "unenhanced_sommerfeld_coefficient_mJ_per_K2_per_mol_of_atoms": 1.02, "density_g_per_cm3": 6.53, "volume_Å3_per_atom": 11.71, "magnetic_order": "none", "dimensions_of_bonding": 3, "is_polar": false, "nearest_neighbours_Å": {"Ni–Al": 2.46, "Ni–Zn": 2.49}, "neighbours": {"Ni1": "6 Al (4 at 2.46 and 2 at 2.48 Å), 2 Zn at 2.49 Å and 6 Ni (1 at 2.80, 4 at 2.88 and 1 at 2.92 Å)", "Ni2": "7 Al at 2.46 to 2.49 Å, 1 Zn at 2.50 Å and 6 Ni at 2.83 to 2.88 Å", "Zn": "8 Ni (4 at 2.49 and 4 at 2.50 Å) and 6 Al (4 at 2.85 and 2 at 2.86 Å)", "Al1": "8 Ni (4 at 2.46 and 4 at 2.49 Å), 2 Zn at 2.86 Å and 4 Al at 2.86 Å", "Al2": "8 Ni at 2.48 Å, 2 Zn at 2.85 Å and 4 Al (2 at 2.86 and 2 at 2.89 Å)", "Al3": "8 Ni (4 at 2.46 and 4 at 2.47 Å) and 6 Al at 2.86 Å"}, "lowest_mixture_of_other_formulas": [{"formula": "NiAl", "space_group": "Pm-3m", "share_of_atoms": 0.5, "formation_energy_eV_per_atom": -0.676, "structure_is_from": "the Materials Project"}, {"formula": "Ni3ZnAl2", "space_group": "P4/mmm", "share_of_atoms": 0.5, "formation_energy_eV_per_atom": -0.537, "structure_is_from": "Alexandria"}], "energy_above_that_mixture_meV_per_atom": 1}, "structure": {"cell": {"a": 4.045, "b": 12.14, "c": 5.723}, "sites": [["Ni", "4k", 0, 0, 0.255], ["Ni", "8n", 0, 0.3317, 0.2509], ["Zn", "2b", 0.5, 0, 0], ["Al", "2c", 0.5, 0, 0.5], ["Al", "4i", 0, 0.1652, 0], ["Al", "4j", 0, 0.1669, 0.5]], "relaxed_in": "r²SCAN", "before_relaxation": {"source": "a calculated one from the Alexandria database", "space_group": "Cmmm", "cell": {"a": 4.051, "b": 12.167, "c": 5.888}, "sites": [["Ni", "4k", 0, 0, 0.257], ["Ni", "8n", 0, 0.3314, 0.2513], ["Zn", "2b", 0.5, 0, 0], ["Al", "2c", 0.5, 0, 0.5], ["Al", "4i", 0, 0.1649, 0], ["Al", "4j", 0, 0.1671, 0.5]]}}, "notes_on_the_results": {"notes": ["The relaxed crystal is itself among the listed phases, one from Alexandria.", "No lower state came from starting with parallel or opposed spins."]}, "run_times": {"relaxation_and_ground_state": ["The learned potential PET-OMat, first guess at the structure, which DFT may not use (12 atoms): 9 s on 4 vCPUs (AMD EPYC).", "r²SCAN single point, 10 runs (12 atoms): from 10 s to 27 s (both of those: 216 k-points, spin-polarised, light settings) on 4 vCPUs (AMD EPYC), summing to 2.6 min.", "r²SCAN single point, 2 runs (spin-polarised, light settings): 10 s (12 atoms, 216 k-points) and 11 s (24 atoms, 135 k-points) on 16 vCPUs (AMD EPYC).", "r²SCAN relaxation (12 atoms, 270 k-points, 5 steps): 10 s on 16 vCPUs (AMD EPYC).", "r²SCAN single point with band energies (12 atoms, 320 k-points, bands at 261 k-points): 13 s on 16 vCPUs (AMD EPYC).", "Together these used 23 vCPU-minutes."]}}